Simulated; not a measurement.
{"formula": "Ta2Ge", "space_group": "I4/mcm", "property": "surface energy and work function", "of": {"face": "(1 0 1)", "termination": "Ta, with Ge at 0.36 Å beneath it as cut"}, "method": {"name": "r²SCAN on a slab", "program": "dft", "known_error": "In our r²SCAN tests, work functions were 0.2 eV too low on average and up to 0.7 (37 faces of 16 crystals), and five elements' mean surface energies within 21% of measurement; compounds' are untested."}, "notes": ["The surface stress is rough: in our test on one face of a metal, it went from 0.8 to 1.9 N/m with the mesh and the thickness.", "The cut breaks 35.8 Ta–Ta (2.81 to 3.29 Å), 15.9 Ta–Ge (2.67 Å) and 4.0 Ge–Ge (2.62 Å) bonds per nm², for the two new faces together.", "The slab is bare and stoichiometric. A learned potential (PET-OMat) chose its cut and starting positions, from which r²SCAN relaxed it. A reconstruction may have been missed, and no other thickness was tried.", "The values leave out spin–orbit coupling."], "values": {"surface_energy_J_per_m2": 2.2, "work_function_eV": 4.06, "tensile_surface_stress_averaged_over_directions_N_per_m": 1.5, "outer_atoms_move_out_from_slab_middle_A": {"Ta": -0.3}}, "structure": {"cell": {"a": 6.194, "c": 5.234}, "sites": [["Ta", "8h", 0.1604, 0.6604, 0], ["Ge", "4a", 0, 0, 0.25]], "relaxed_in": "r²SCAN", "starting_structure": "a calculated one from the Alexandria database", "slab": {"atoms": 24, "thickness_A": 16.0, "surface_cell": {"a": 5.1, "b": 5.1, "gamma": 105.3}}}, "ground_state": {"method": "r²SCAN", "program": "dft", "energy_above_hull_meV_per_atom": 59, "magnetic_order": "none"}, "notes_on_the_results": {"notes": ["The remaining notes are on the crystal's structure and ground state.", "Another structure of this formula, one from OQMD in space group Pnma, lies 53 meV per atom below the crystal."]}, "run_times": {"this_property": ["The learned potential PET-OMat, first guess at the structure, which DFT may not use (6 atoms): 9 s on 4 vCPUs (Intel Xeon).", "The learned potential PET-OMat, screening and relaxations of candidate slabs, 3 runs (at most 112 atoms): from 38 s (1 face) to 2.2 min (13 faces) on 16 vCPUs, summing to 3.6 min.", "r²SCAN relaxation in a fixed cell, 4 runs (cell with vacuum): from 33 s (24 atoms, 64 k-points, 5 steps) to 49 s (24 atoms, 64 k-points, 6 steps) on 16 vCPUs, summing to 2.8 min.", "r²SCAN single point, 5 runs: from 30 s (6 atoms, 2,233 k-points) to 45 s (24 atoms, 121 k-points, cell with vacuum) on 16 vCPUs (AMD EPYC), summing to 3.1 min.", "r²SCAN single point, 2 runs (6 atoms): 33 s (1,815 k-points) and 36 s (2,057 k-points) on 4 vCPUs (AMD EPYC).", "Together these used 2.6 vCPU-hours.", "These runs were for 4 cuts of its faces together."]}}